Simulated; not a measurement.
{"formula": "Ir4Pt", "space_group": "I4/m", "property": "electric field gradients and quadrupole couplings", "method": {"name": "r²SCAN", "program": "dft", "known_error": "These runs use's own PAW data, which differ from the ground state's."}, "notes": ["The gradients are for atoms at rest. Vzz is the tensor's principal value of largest size. A coupling is the size of eQVzz/h, for the isotope's tabulated quadrupole moment Q (Stone, IAEA, INDC(NDS)-0833, 2021).", "Spin–orbit coupling is left out, which can move the gradients at and beside Ir and Pt. In our tests it moved some heavy elements' by next to nothing, and Bi's in Bi₂Se₃ by over half.", "We haven't compared a gradient at Pt with measurement, so the known error doesn't cover it."], "caution": "Some of these results are doubtful; see the notes after them.", "structure": {"cell": {"a": 6.109, "c": 3.86}, "sites": [["Ir", "8h", 0.1974, 0.4024, 0], ["Pt", "2a", 0, 0, 0]], "relaxed_in": "r²SCAN", "starting_structure": "a calculated one from the Alexandria database"}, "values": {"sites": {"Ir": {"Vzz_1e21_V_per_m2": -1.26, "asymmetry": 0.25, "Vzz_axis": "at right angles to c", "isotope": "191Ir", "quadrupole_coupling_size_MHz": 24.9, "highest_NQR_line_MHz": 12.6}, "Pt": {"Vzz_1e21_V_per_m2": -0.65, "asymmetry": 0.0}}}, "ground_state": {"method": "r²SCAN", "program": "dft", "energy_above_hull_meV_per_atom": 51, "magnetic_order": "none"}, "notes_on_the_results": {"notes": ["By Löwdin's projections in the DFT code, Ir's d orbitals hold 7.87 electrons, and dxy + dx²−y² − (dxz + dyz)/2 − dz² is −0.01, with z along the axis of Vzz. These counts move charge from anions to cations, so they compare only between sites with like neighbours, and to about 0.03 electron. A positive imbalance makes Vzz more positive, but uneven p orbitals, which aren't counted, often outweigh it.", "The gradient at Pt is what is left of large parts that cancel.", "The gradient at Ir is less sure than the known error says.", "At Pt, a coarser mesh of k-points may change the gradient by up to a quarter, or by 0.04 × 10²¹ V/m² where it is small."]}, "run_times": {"this_property": ["r²SCAN single point with electric field gradients (5 atoms, 5,625 k-points): 80 s on 4 vCPUs (Intel Xeon).", "r²SCAN single point with electric field gradients on a coarser k-mesh as a check (5 atoms, 2,592 k-points): 28 s on 4 vCPUs (Intel Xeon).", "r²SCAN single point (5 atoms, 1,215 k-points): 16 s on 4 vCPUs (AMD EPYC).", "Together these used 8.3 vCPU-minutes."]}}